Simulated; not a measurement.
{"formula": "U2Co2Al", "space_group": "P4/mbm", "property": "optical response and colour of a metal", "method": {"name": "r²SCAN", "program": "dft", "known_error": "In our tests on 21 metals, its reflectance near 633 nm missed the measured one by 4 percentage points in the median, but by 19 to 28 in copper, TiN and AuAl₂, and in an earlier test by 38 in VN."}, "notes": ["The spectrum is that of independent particles, without local fields or spin–orbit coupling. The free electrons' damping isn't calculated, but taken as 0.1 eV. The transitions between bands are smeared by 0.1 eV, and their lifetimes, which would smooth peaks and dips, are left out.", "A reflectance is a flat surface's at normal incidence, and the colour is that of its mirror reflection in daylight. They and ε are means over polarisations. The film is free-standing and has that mean ε, and the sunlight is AM1.5G. The sphere is far smaller than the wavelength, and a value for a range is a mean over photon energy.", "These are the figures of the magnetic order that is given, and can change much with that order. The plasma energy and colour can be far off if the moments are false. Correlation, which makes the electrons of a narrow f band heavier, is left out, so the real plasma energies are probably lower. r²SCAN misplaces the f levels of uranium, so the transitions from or to them are unreliable.", "The lowest plasmon is taken as the first energy at which ε₁ rises through zero with an ε₂ under 2, or under 5 if that zero is sharp. The strongest peak of energy loss can lie far higher. Over 8 eV ε₁ often grazes zero, so the plasmon can be many eV wide, and another zero could have counted. Its energy hasn't been tested against measurement.", "The remaining notes are on the crystal's structure and ground state.", "r²SCAN puts the magnetic metals Cr, Fe and Co too low in energy beside many of their compounds, so one that has been made can seem unstable, most of all where that element is among its competing phases.", "A partly filled 5f shell has several states in r²SCAN, and a calculation can end in one that is up to 0.1 eV per atom above the lowest, with another gap and another ranking of the magnetic orders. In our tests, r²SCAN's volumes for metals with moments on uranium ran from 4% too small to 7% too large.", "DFT can miss strong correlation in the 5f bands of uranium, so the real states at the Fermi level may be quite different.", "r²SCAN can give a metal moments that are too large, or that the real one lacks, and can choose the wrong order."], "caution": "The crystal's structure or ground state is in some doubt; see the notes after the results.", "structure": {"cell": {"a": 6.923, "c": 3.584}, "sites": [["U", "4g", 0.1665, 0.6665, 0], ["Co", "4h", 0.3572, 0.8572, 0.5], ["Al", "2b", 0, 0, 0.5]], "relaxed_in": "r²SCAN", "starting_structure": "a calculated one from the Materials Project"}, "values": {"unscreened_plasma_energy_of_free_electrons_eV": 2.64, "least_unscreened_plasma_energy_over_polarisations_eV": 2.39, "polarisation_of_plasmon_and_onset": "along c", "lowest_plasmon_eV": 16.0, "interband_onset_eV": null, "reflectance_percent": {"450 nm": 56, "550 nm": 61, "633 nm": 62, "650 nm": 62}, "permittivity_at_633_nm": {"ε1": -0.84, "ε2": 33}, "interband_ε2": {"0.5 eV": 111, "0.75 eV": 65, "1 eV": 54, "1.25 eV": 39, "1.5 eV": 39, "2 eV": 33, "3 eV": 19, "5 eV": 11}, "plasmonic_quality_−ε1/ε2_at_633_nm": 0.03, "colour_CIELAB": {"L*": 82, "a*": -1, "b*": 5, "C*": 5}, "sunlight_absorbed_by_an_opaque_piece_percent": 37, "daylight_through_a_10_nm_film_percent": 15, "width_of_hyperbolic_range_eV": 0.0, "absorption_of_a_small_sphere_in_water_um2_per_um3": {"400 to 700 nm": 11, "700 to 1350 nm": 3.5}, "mean_interband_ε2_from_800_to_2500_nm": 57}, "ground_state": {"method": "r²SCAN", "program": "dft", "energy_above_hull_meV_per_atom": 118, "magnetic_order": "ferrimagnetic"}, "notes_on_the_results": {"notes": ["The free electrons' plasma energy is 2.64 eV (2.4 across c and 3.1 along c). The plasmon is given for light polarised along c, where the crystal conducts best. That polarisation's ε₁ first rises through zero at 0.47 eV, but with an ε₂ of 93 that is too damped to count as a plasmon. The lowest zero that is sharp, or has little loss, is the plasmon at 16.00 eV.", "For light polarised along c, the ε₂ of the transitions between bands is already over 1 at 0.3 eV, the lowest energy that is looked at, so no onset is given. A clear window, in which it stays under 1 just above the plasmon, is looked for only where the plasmon lies under 5 eV.", "At 633 nm, by axis, ε is −2.0 + 33i across c and 1.4 + 34i along c.", "The absorption of a small sphere of it in water has no strong, clear peak between 0.5 and 5 eV, but rises to 48 μm² per μm³ by 5 eV. The sphere's plasmon needs ε₁ near −3.5 and a small ε₂.", "From 1.77 eV to 2.20 eV, ε₁ is negative for one polarisation and positive for another, and that is the widest of several such stretches. But to count as hyperbolic it has to be larger in size than ε₂ in both, and no such range is 0.05 eV wide. Within that stretch it comes nearest at 1.94 eV, where ε is −1.6 + 33i across c and 1.6 + 34i along c.", "The remaining notes are on the crystal's structure and ground state.", "The ground state's moments on uranium are the spins alone, without the orbital moments that spin–orbit coupling brings. The real moments on uranium, and their order, may be quite different, and in many such metals they vanish.", "Spin–orbit coupling takes the ground state's density of states at the Fermi level from 0.82 to 1.12 per eV per atom. So large a change may come from a sharp peak, and is then unreliable."]}, "run_times": {"this_property": ["r²SCAN single point with independent-particle optics (10 atoms, 512 k-points, 120 empty bands, spin-polarised): 49 min on 4 vCPUs (AMD EPYC)."]}}